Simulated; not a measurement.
{"formula": "SrPtPoO6", "space_group": "P312", "property": "spin–orbit splittings at the band edges", "method": {"name": "r²SCAN with spin–orbit coupling", "program": "dft", "known_error": "In our tests on 11 semiconductors with no atom heavier than tellurium, r²SCAN's split-off energies were typically 5% under the measured ones (in Carrier and Wei, arXiv:cond-mat/0403409), while its gaps are usually too narrow, and its spin splittings have had only one test against measurement (Sakano et al., arXiv:1205.3005)."}, "notes": ["The bands, and so the gap, were made self-consistent with spin–orbit coupling, with no atom moved.", "Coordinates of k are in the reciprocal axes of the conventional cell.", "The remaining notes are on the crystal's structure and ground state.", "Nearly all the compounds of Po from which the hull is built are copies of like elements' compounds, so a missing competing phase is likelier than usual.", "In our tests on compounds of Rh, Ir, Pd, Pt or Au with oxygen or a halogen, the gap in r²SCAN was typically 30 to 50% narrower than HSE06's, which may itself be too wide."], "caution": "Some of these results are doubtful; see the notes after them.", "values": {"r²SCAN_gap_without_the_coupling_eV": 1.3, "r²SCAN_gap_with_the_coupling_eV": 1.25, "valence_top_at": "near k = (0.33, 0.33, 0.42)", "conduction_bottom_at": "near k = (0.02, 0.01, 0)", "valence_spin_splitting_meV": 130, "conduction_spin_splitting_meV": 13, "conduction_spin_splitting_coefficient_α_eV_Å": 0.2}, "structure": {"cell": {"a": 5.383, "c": 5.378}, "sites": [["Sr", "1a", 0, 0, 0], ["Pt", "1d", "1/3", "2/3", 0.5], ["Po", "1f", "2/3", "1/3", 0.5], ["O", "6l", 0.0128, 0.3719, 0.706]], "relaxed_in": "r²SCAN", "starting_structure": "a guess, made by putting other elements into another crystal's structure, with its cell estimated from like compounds, by learned potentials and a fit to DFT's volumes"}, "ground_state": {"method": "r²SCAN", "program": "dft", "energy_above_hull_meV_per_atom": 0, "magnetic_order": "none"}, "notes_on_the_results": {"notes": ["r²SCAN's gap with the coupling, 1.25 eV, is well under HSE06's with spin–orbit coupling, 2.22, which can make the spin splittings many times too large.", "Without the coupling, neither edge is a threefold level that lies clear of the other bands, so no split-off energy is given.", "Spins at the valence edge: the band's two branches lie 130 meV apart, with their spins along [0 0 1]. The edge is a valley away from the k-points at which time reversal makes them meet, so it has no linear coefficient. Of such points the band comes nearest to the edge at M, 23 meV lower, near which its branches part by 2αk, with α of 0.28 eV Å along [0 1 0], 0.10 along [2 1 0], and next to nothing at right angles to both.", "Spins at the conduction edge: the band's two branches lie 13 meV apart. The edge lies 0.032 Å⁻¹ from Γ, where time reversal makes them meet, and 3.3 meV lower than the band there. Near Γ they part by 2αk, with a linear coefficient α of 0.20 eV Å across [0 0 1] and next to nothing along it. The spins point towards the point or away from it, in a radial pattern. Their component along any one axis makes up at most 50% of their squared length, with each direction of k weighted by its splitting squared. Rashba's pattern makes up 0% of the spins' squared length, with the same weights."]}, "run_times": {"this_property": ["r²SCAN+SOC single point with band energies (9 atoms, 81 k-points, with a search for the band edges over many further k-points): 1.9 min on 16 vCPUs (Intel Xeon)."]}}